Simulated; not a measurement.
{"material": "amorphous SiO₂/largely crystalline HfO₂ with an oxide layer of Po, at 3.6×10¹⁴ cations/cm²", "family": "thinner and thicker dipole layers between amorphous silica and largely crystalline hafnia", "design": {"dopant": "Po", "codopant": null, "share": 50, "cations": 4}, "added_cations_1e14_per_cm2": {"Po": 3.63}, "method": "Learned potentials made this structure. NEP89 quenched the two films, and PET-MAD relaxed them, and then, with every mass set to 25 u, melted the middle of the stack at 5000 K, held it at 3200 K for 4.5 ps, cooled it to 1400 K in 9 ps and then to 100 K, and relaxed it. r²SCAN at 500 eV (PAW, Γ point, dipole correction) then relaxed it for up to 12 steps, towards 0.12 eV/Å. Atoms tagged 0 stayed where the potentials put them, and those tagged 2 moved as one body. The undoped stacks' and crystalline oxides' values were calculated beforehand in the DFT code, with the same PAW files. A threshold shift is the vacuum step of a blank, which is the same stack with a layer of HfO₂, less this stack's. The blank's layer has as many cations as this one. What HSE06 adds to the blank is taken from a blank with eight. No cell was tested for whether bonds still join the silica to the hafnia.", "check_against_measurements": "At this dose the method failed its check. With La, Al and Y, mean shifts from the blank were 0.165 V off, where predicting no shift gives 0.166, though the three came out in the measured order. From the stack with no layer, which wasn't the check's zero, they were 0.05 V off. The measured values were interpolated or scaled from other doses, and the other elements and quantities are unchecked at this one. No measured shift was compared for Po.", "limits": "There is no silicon channel, gate metal or fixed charge, and the layer was put at the interface by hand. The potentials have no explicit long-range electrostatics. PET-MAD's energies favour large dipoles more than r²SCAN's do, so it probably exaggerates differences between layers. The slab's free faces can set its gap. The melt's height is fixed by an assumed volume for each oxide, which the added thickness mostly repeats.", "note": "This is one small glass. Its step scatters from glass to glass by 0.6 to 1.2 V, depending on the layer, so only the mean of many is a prediction. A state's shares are as the DFT code divides it among the atoms, and another division would give other shares.", "zero_of_the_shifts": "The blank only adds HfO₂ to HfO₂, which should shift nothing, yet its vacuum step lies 0.21 ± 0.05 V from that of the stack with no layer, for an unknown cause. So the zero of these shifts is unsure by about that much, and those from the blank were mostly more negative than the measured ones.", "threshold_shift_of_all_cells_V": {"mean": -0.795, "standard_error": 0.072, "cells": 125, "mean_from_the_stack_with_no_layer": -0.567}, "r2SCAN": {"vacuum_step_hafnia_less_silica_eV": -0.563, "slab_gap_eV": 2.174, "highest_filled_state_shares": {"O": 0.95, "Si": 0.0, "Hf": 0.05, "Po": 0.0}, "lowest_empty_state_shares": {"O": 0.47, "Si": 0.04, "Hf": 0.02, "Po": 0.47}, "threshold_shift_V": -1.316, "largest_force_left_eV_per_angstrom": 0.101, "dopants": {"Po": {"effective_coordination_number": 3.77, "oxygen_bond_angstrom": 2.081, "share_of_its_oxygens_on_Si": 0.62, "share_of_its_oxygens_on_Hf": 0.5}}, "Si_O_Si_bridges": 38, "oxygens_on_one_Si": 20, "O_O_bonds": 0}, "structure_from_the_learned_potentials": {"cell_angstrom": [10.5, 10.5, 28.0], "elements": "O Si Si O O Si Si O O Si O O O O O O Si Si O O O O O Si O O O O O Si O O Si Si Si O O O O O Si O Si O O Si O Si O O O O O O Si Si Si O Si O Si O O O O O Si Si Si O O O O O Hf O O O O O Hf O Hf O Hf O O O O Hf O O O O O Hf O Hf Hf O Hf O O Hf Hf O O O O Hf O O Hf O O Hf Hf O Hf Hf O Hf Hf O O O Hf O O O O Hf O Hf O O Hf Hf O O O O O O O O O O O Po Po O O Po Po O", "tags": "100010010110110111110011000011111010011100101100100110011100101100100111222212212121221211222221122221211212112212211212111111212112211222111111111111111111", "positions_angstrom": [[0.889, 2.704, 10.791], [0.858, 0.258, 6.579], [0.683, 7.931, 6.231], [0.767, 7.976, 7.861], [9.084, 2.924, 18.347], [5.648, 7.048, 6.485], [1.409, 3.101, 6.644], [3.248, 8.441, 12.478], [6.904, 7.275, 5.433], [3.721, 1.135, 11.232], [0.658, 8.976, 12.249], [8.52, 2.298, 8.106], [4.724, 10.389, 10.962], [6.968, 7.244, 14.261], [2.857, 6.079, 7.951], [2.535, 0.361, 12.082], [9.817, 5.776, 9.867], [7.43, 2.944, 15.094], [8.628, 8.38, 12.329], [2.082, 9.084, 10.067], [10.346, 3.455, 6.386], [1.143, 9.414, 5.697], [6.424, 3.455, 13.982], [9.912, 8.465, 11.324], [4.306, 6.373, 5.83], [8.108, 4.556, 6.885], [7.948, 8.412, 7.518], [8.141, 2.042, 5.633], [8.518, 2.242, 10.736], [7.581, 2.518, 9.438], [2.326, 7.547, 16.927], [0.696, 5.426, 9.098], [6.023, 7.153, 15.584], [8.178, 8.204, 5.897], [6.273, 0.136, 10.556], [1.36, 10.481, 8.102], [1.685, 6.778, 5.703], [3.088, 1.593, 9.838], [6.597, 9.389, 9.554], [8.893, 8.87, 14.903], [8.206, 0.493, 6.187], [6.148, 6.028, 7.634], [1.75, 0.371, 17.92], [6.993, 0.261, 7.282], [10.222, 6.989, 10.827], [2.144, 9.332, 11.668], [1.627, 2.932, 8.231], [8.802, 3.104, 6.71], [10.021, 9.336, 9.914], [5.395, 8.51, 7.215], [6.852, 3.969, 9.136], [7.054, 0.213, 11.966], [2.639, 6.593, 10.654], [9.749, 0.4, 6.701], [2.838, 5.842, 6.357], [2.109, 2.847, 9.726], [8.502, 7.713, 13.861], [9.491, 6.446, 13.914], [6.639, 9.308, 7.95], [1.596, 1.596, 6.011], [0.05, 3.747, 11.72], [2.412, 4.269, 6.071], [6.507, 7.96, 16.902], [6.36, 1.473, 9.639], [9.667, 7.594, 5.708], [8.064, 9.692, 5.192], [2.294, 5.614, 9.394], [0.899, 9.18, 8.952], [7.376, 5.182, 8.202], [8.519, 6.06, 8.965], [1.084, 4.759, 12.426], [2.923, 4.226, 9.939], [4.534, 6.6, 20.997], [4.204, 8.349, 22.808], [3.055, 10.1, 22.382], [7.013, 4.85, 22.761], [4.915, 1.255, 14.673], [9.457, 8.352, 22.805], [7.055, 10.103, 20.802], [2.33, 4.601, 17.881], [0.392, 1.35, 21.275], [4.138, 3.494, 15.789], [5.648, 4.849, 21.283], [4.128, 6.638, 18.31], [3.058, 3.099, 22.379], [1.76, 4.855, 22.758], [2.47, 2.65, 13.897], [7.061, 6.594, 20.8], [5.724, 4.837, 19.143], [4.41, 3.276, 13.745], [4.531, 3.1, 20.989], [4.53, 10.102, 20.997], [9.782, 6.603, 20.992], [1.759, 1.35, 22.748], [9.456, 4.855, 22.808], [4.003, 8.531, 17.399], [0.654, 10.496, 16.752], [8.311, 6.6, 22.385], [5.646, 1.352, 21.286], [9.454, 1.346, 22.803], [8.31, 3.101, 22.39], [4.452, 2.292, 12.008], [1.806, 3.104, 20.795], [0.514, 3.226, 18.233], [4.799, 1.638, 16.713], [7.062, 3.1, 20.804], [10.248, 6.077, 16.786], [9.782, 3.104, 21.0], [8.246, 0.109, 17.316], [7.146, 3.195, 18.618], [9.776, 10.1, 20.987], [7.015, 8.35, 22.754], [1.681, 1.449, 15.124], [1.806, 10.097, 20.794], [1.81, 6.599, 20.795], [4.282, 4.616, 17.43], [6.42, 6.697, 18.595], [4.2, 1.354, 22.807], [6.921, 9.934, 18.558], [3.058, 6.599, 22.383], [7.951, 5.347, 18.352], [1.976, 6.518, 18.539], [9.458, 6.65, 18.585], [2.806, 10.103, 14.948], [0.283, 5.08, 19.188], [2.75, 9.716, 18.372], [0.397, 4.854, 21.28], [0.944, 1.351, 18.973], [1.763, 8.352, 22.752], [2.714, 1.418, 17.032], [8.483, 4.143, 15.47], [8.309, 10.099, 22.384], [7.012, 1.354, 22.762], [9.39, 0.026, 15.769], [0.07, 0.748, 14.243], [4.202, 4.846, 22.802], [0.396, 8.353, 21.277], [5.644, 8.351, 21.283], [5.491, 8.495, 19.181], [4.801, 2.897, 18.209], [0.557, 2.957, 16.249], [6.477, 1.317, 19.141], [4.618, 8.023, 15.262], [5.686, 5.733, 16.294], [8.08, 8.063, 18.84], [6.759, 2.603, 16.556], [0.496, 7.868, 19.075], [4.071, 5.173, 13.048], [8.131, 1.494, 14.586], [10.288, 4.908, 15.125], [4.471, 9.799, 13.95], [9.471, 4.563, 10.843], [9.762, 3.059, 12.962], [8.913, 1.174, 12.512], [2.473, 6.275, 12.681], [5.26, 10.253, 17.204]]}, "structure_after_r2SCAN": {"cell_angstrom": [10.5, 10.5, 28.0], "elements": "O Si Si O O Si Si O O Si O O O O O O Si Si O O O O O Si O O O O O Si O O Si Si Si O O O O O Si O Si O O Si O Si O O O O O O Si Si Si O Si O Si O O O O O Si Si Si O O O O O Hf O O O O O Hf O Hf O Hf O O O O Hf O O O O O Hf O Hf Hf O Hf O O Hf Hf O O O O Hf O O Hf O O Hf Hf O Hf Hf O Hf Hf O O O Hf O O O O Hf O Hf O O Hf Hf O O O O O O O O O O O Po Po O O Po Po O", "tags": "100010010110110111110011000011111010011100101100100110011100101100100111222212212121221211222221122221211212112212211212111111212112211222111111111111111111", "positions_angstrom": [[0.946, 2.699, 10.796], [0.858, 0.258, 6.579], [0.683, 7.931, 6.231], [0.767, 7.976, 7.861], [9.142, 2.916, 18.224], [5.648, 7.048, 6.485], [1.409, 3.101, 6.644], [3.293, 8.412, 12.413], [6.904, 7.275, 5.433], [3.743, 1.104, 11.175], [0.703, 8.918, 12.223], [8.52, 2.298, 8.106], [4.755, 10.359, 10.948], [6.978, 7.238, 14.137], [2.857, 6.079, 7.951], [2.534, 0.341, 11.993], [9.832, 5.76, 9.841], [7.456, 2.945, 15.026], [8.653, 8.386, 12.279], [2.103, 9.045, 10.03], [10.346, 3.455, 6.386], [1.143, 9.414, 5.697], [6.469, 3.403, 13.874], [9.94, 8.449, 11.296], [4.306, 6.373, 5.83], [8.108, 4.556, 6.885], [7.948, 8.412, 7.518], [8.141, 2.042, 5.633], [8.531, 2.244, 10.731], [7.587, 2.523, 9.441], [2.383, 7.525, 16.78], [0.71, 5.404, 9.076], [6.015, 7.1, 15.443], [8.178, 8.204, 5.897], [6.31, 0.126, 10.562], [1.36, 10.481, 8.102], [1.685, 6.778, 5.703], [3.136, 1.585, 9.778], [6.63, 9.385, 9.553], [8.923, 8.829, 14.839], [8.206, 0.493, 6.187], [6.148, 6.028, 7.634], [1.798, 0.323, 17.815], [6.993, 0.261, 7.282], [10.242, 6.984, 10.778], [2.178, 9.296, 11.629], [1.627, 2.932, 8.231], [8.802, 3.104, 6.71], [10.038, 9.362, 9.918], [5.395, 8.51, 7.215], [6.852, 3.969, 9.136], [7.102, 0.194, 11.961], [2.64, 6.579, 10.64], [9.749, 0.4, 6.701], [2.838, 5.842, 6.357], [2.148, 2.836, 9.71], [8.525, 7.678, 13.789], [9.513, 6.414, 13.84], [6.639, 9.308, 7.95], [1.596, 1.596, 6.011], [0.104, 3.759, 11.708], [2.412, 4.269, 6.071], [6.534, 7.835, 16.786], [6.375, 1.469, 9.653], [9.667, 7.594, 5.708], [8.064, 9.692, 5.192], [2.304, 5.602, 9.384], [0.899, 9.18, 8.952], [7.376, 5.182, 8.202], [8.524, 6.053, 8.958], [1.109, 4.8, 12.41], [2.954, 4.218, 9.922], [4.548, 6.583, 20.871], [4.218, 8.332, 22.682], [3.069, 10.083, 22.256], [7.026, 4.833, 22.636], [4.96, 1.199, 14.624], [9.471, 8.336, 22.679], [7.069, 10.086, 20.676], [2.32, 4.587, 17.701], [0.405, 1.333, 21.15], [4.158, 3.412, 15.703], [5.662, 4.832, 21.158], [4.141, 6.59, 18.22], [3.072, 3.082, 22.254], [1.774, 4.838, 22.632], [2.486, 2.663, 13.786], [7.075, 6.577, 20.674], [5.755, 4.795, 19.001], [4.444, 3.269, 13.682], [4.545, 3.083, 20.863], [4.544, 10.085, 20.872], [9.796, 6.586, 20.866], [1.773, 1.333, 22.622], [9.47, 4.838, 22.683], [4.06, 8.49, 17.303], [0.692, 10.426, 16.664], [8.325, 6.583, 22.259], [5.66, 1.335, 21.161], [9.468, 1.329, 22.678], [8.323, 3.084, 22.264], [4.477, 2.247, 11.965], [1.82, 3.087, 20.67], [0.58, 3.205, 18.141], [4.86, 1.6, 16.69], [7.075, 3.083, 20.678], [10.302, 6.086, 16.698], [9.796, 3.087, 20.874], [8.264, 0.103, 17.196], [7.22, 3.195, 18.526], [9.79, 10.083, 20.861], [7.029, 8.332, 22.628], [1.722, 1.446, 15.013], [1.82, 10.08, 20.669], [1.824, 6.582, 20.67], [4.279, 4.58, 17.323], [6.437, 6.664, 18.52], [4.214, 1.337, 22.682], [6.955, 9.908, 18.452], [3.072, 6.582, 22.257], [7.979, 5.331, 18.232], [1.981, 6.503, 18.394], [9.472, 6.644, 18.508], [2.803, 10.106, 14.753], [0.311, 5.059, 19.067], [2.81, 9.679, 18.267], [0.411, 4.837, 21.155], [0.991, 1.323, 18.843], [1.776, 8.335, 22.626], [2.754, 1.342, 16.892], [8.51, 4.139, 15.39], [8.323, 10.082, 22.258], [7.026, 1.337, 22.637], [9.449, -0.029, 15.703], [0.086, 0.73, 14.15], [4.216, 4.829, 22.677], [0.409, 8.336, 21.151], [5.658, 8.334, 21.158], [5.509, 8.478, 19.048], [4.697, 2.866, 18.152], [0.596, 2.936, 16.145], [6.471, 1.305, 18.955], [4.66, 8.057, 15.147], [5.59, 5.67, 16.044], [8.102, 8.062, 18.74], [6.769, 2.628, 16.482], [0.521, 7.864, 18.934], [4.109, 5.174, 12.982], [8.166, 1.492, 14.535], [10.31, 4.894, 15.072], [4.514, 9.812, 13.876], [9.509, 4.548, 10.823], [9.812, 3.064, 12.94], [8.952, 1.205, 12.511], [2.524, 6.279, 12.647], [5.32, 10.179, 17.051]]}, "run_times": ["melt and quench of 2 cells with the learned potential PET-MAD, 64 runs (156 atoms): 1,996 to 5,693 s each on 4 vCPUs (AMD EPYC, Intel Xeon).", "r²SCAN relaxation, 128 runs (156 atoms): 351 to 2,498 s each on 16 vCPUs (AMD EPYC, Intel Xeon).", "HSE06 single point, 4 runs (156 atoms): 860 to 1,402 s each on 16 vCPUs (AMD EPYC, Intel Xeon)."]}